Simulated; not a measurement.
{"formula": "YZr2Zn", "space_group": "Immm", "property": "Bader charges", "method": {"name": "r²SCAN, with Bader's analysis of the density", "program": "our DFT code", "known_error": "In our tests on over 100 crystals, our DFT code's and VASP's mean charges of an element differed by 0.01 e in the median, and by about 0.3 e at most, in perchlorates, where our DFT code's match a calculation with all the electrons."}, "notes": ["A Bader charge is not an oxidation state: in a salt it's usually smaller, and in an alloy it also counts how the atoms share the space.", "Our own script averages the atoms' charges, and gives any maximum of the density on a bond between two like atoms of a non-metal or metalloid to those atoms.", "Electrons between the atoms, as in an electride, count as an atom's unless the density has a maximum there."], "values": {"mean_charges_e": {"Y": 1.35, "Zr": 0.09, "Zn": -1.52}, "mean_basin_volumes_Å3": {"Y": 17.9, "Zr": 24.6, "Zn": 25.0}}, "structure": {"cell": {"a": 3.392, "b": 5.021, "c": 10.812}, "sites": [["Y", "2a", 0, 0, 0], ["Zr", "4j", 0.5, 0, 0.2861], ["Zn", "2c", 0.5, 0.5, 0]], "relaxed_in": "r²SCAN", "starting_structure": "a calculated one from the Alexandria database"}, "ground_state": {"method": "r²SCAN", "program": "our DFT code", "energy_above_hull_meV_per_atom": 67, "magnetic_order": "none"}, "run_times": {"this_property": ["Our DFT code, r²SCAN single point with Bader charges (4 atoms, 2,560 k-points): 32 s on 4 vCPUs (AMD EPYC)."]}}